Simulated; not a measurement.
{"formula": "CsCa(N3)3·H2O", "space_group": "P-1", "property": "elastic stiffness", "method": {"name": "r²SCAN, from the stresses under strains of about 1% with the atoms relaxed, at 0 K", "program": "dft", "known_error": "In our tests of r²SCAN on semiconductors and insulators without moments, the bulk modulus was typically 6% from the measured one (167 crystals), and the shear modulus 4%, mostly too high (57)."}, "notes": ["The constants are the independent ones, in Voigt's notation, with x along a and y in the plane of a and b.", "The first three moduli are a polycrystal's, as Hill's means of Reuss's and Voigt's bounds, and they give the sound speeds and the Debye temperature. The hydrostatic bulk modulus is a single crystal's, in the limit of zero pressure. The minimum conductivity is Cahill's estimate of what vibrations alone would carry in the same solid fully disordered, at high temperature, and isn't the crystal's.", "An elastically stable crystal can still have unstable vibrations.", "The remaining notes are on the crystal's structure and ground state.", "r²SCAN makes azides too stable beside N₂. So an azide can seem stable though the real one would release energy by giving off N₂.", "The gap in r²SCAN is typically 20 to 30% too narrow, by our tests."], "values": {"bulk_modulus_GPa": 17.4, "shear_modulus_GPa": 9.0, "young_modulus_GPa": 23.0, "poisson_ratio": 0.28, "elastically_stable": true, "elastic_constants_GPa": {"C11": 50.3, "C12": 11.7, "C13": 5.2, "C22": 35.1, "C23": 13.3, "C33": 23.3, "C44": 8.1, "C55": 5.0, "C66": 12.2, "C14": -2.9, "C15": 1.4, "C16": 0.6, "C24": 0.4, "C25": 2.4, "C26": 1.6, "C34": -2.6, "C35": 1.6, "C36": 1.7, "C45": -1.1, "C46": -1.3, "C56": 1.5}, "density_g_per_cm3": 2.49, "hydrostatic_bulk_modulus_GPa": 16.1, "bulk_modulus_bounds_GPa": [16.1, 18.8], "shear_modulus_bounds_GPa": [7.7, 10.3], "universal_anisotropy_index": 1.9, "bulk_over_shear_modulus": 1.94, "young_moduli_along_x_y_z_GPa": [45.2, 24.7, 17.3], "linear_compressibilities_along_x_y_z_per_TPa": [14.9, 11.0, 36.3], "longitudinal_sound_speed_km_per_s": 3.44, "transverse_sound_speed_km_per_s": 1.9, "mean_sound_speed_km_per_s": 2.12, "debye_temperature_K": 255, "minimum_lattice_thermal_conductivity_W_per_m_K": 0.66}, "structure": {"cell": {"a": 6.835, "b": 7.569, "c": 8.793, "alpha": 71.24, "beta": 82.72, "gamma": 80.39}, "sites": [["Cs", "2i", 0.2424, 0.1806, 0.0956], ["Ca", "2i", 0.3097, 0.1871, 0.6], ["O", "2i", 0.1075, 0.4019, 0.7208], ["N", "2i", 0.0408, 0.8172, 0.4472], ["N", "2i", 0.1852, 0.8664, 0.4661], ["N", "2i", 0.2297, 0.6192, 0.893], ["N", "2i", 0.2559, 0.7743, 0.8705], ["N", "2i", 0.2799, 0.9313, 0.8504], ["N", "2i", 0.3077, 0.436, 0.3387], ["N", "2i", 0.3326, 0.9187, 0.4826], ["N", "2i", 0.3905, 0.5704, 0.2908], ["N", "2i", 0.4709, 0.7044, 0.2421], ["H", "2i", 0.026, 0.5419, 0.3113], ["H", "2i", 0.1565, 0.4909, 0.7612]], "relaxed_in": "r²SCAN", "starting_structure": "a measured one from the Crystallography Open Database"}, "ground_state": {"method": "r²SCAN", "program": "dft", "energy_above_hull_meV_per_atom": 206, "magnetic_order": "none"}, "run_times": {"this_property": ["r²SCAN relaxation in a fixed cell for the elastic constants, 8 runs (28 atoms, 48 k-points): from 19 s (7 steps) to 75 s (9 steps) on 16 vCPUs, summing to 5.9 min.", "r²SCAN relaxation in a fixed cell for the elastic constants, 5 runs (28 atoms, 48 k-points): from 4 s (5 steps) to 5 s (7 steps) on one H100 GPU, summing to 21 s.", "Together these used 94 vCPU-minutes and 21 s of an H100."]}}